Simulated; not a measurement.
{"formula": "Ca2PdZn3Ga4", "space_group": "P-4m2", "property": "electric field gradients and quadrupole couplings", "method": {"name": "r²SCAN", "program": "dft", "known_error": "In our tests on 74 crystals, 83 quadrupole couplings of various elements lay typically 10% from the measured ones, and within 25% four times in five, though small ones can be far off."}, "notes": ["The gradients are for atoms at rest. Vzz is the tensor's principal value of largest size. A coupling is the size of eQVzz/h, for the isotope's tabulated quadrupole moment Q (Stone, IAEA, INDC(NDS)-0833, 2021). A site's number counts its element's sites in the structure's order."], "caution": "Some of these results are doubtful; see the notes after them.", "structure": {"cell": {"a": 4.213, "c": 10.596}, "sites": [["Ca", "2g", 0, 0.5, 0.2471], ["Pd", "1a", 0, 0, 0], ["Zn", "1b", 0.5, 0.5, 0], ["Zn", "2g", 0, 0.5, 0.6375], ["Ga", "1c", 0.5, 0.5, 0.5], ["Ga", "1d", 0, 0, 0.5], ["Ga", "2g", 0, 0.5, 0.8701]], "relaxed_in": "r²SCAN", "starting_structure": "a calculated one from the Alexandria database"}, "values": {"sites": {"Ca": {"Vzz_1e21_V_per_m2": 0.62, "asymmetry": 0.68, "isotope": "43Ca", "quadrupole_coupling_size_MHz": 0.611, "highest_NQR_line_MHz": 0.125}, "Pd": {"Vzz_1e21_V_per_m2": null}, "Zn1": {"Vzz_1e21_V_per_m2": null}, "Zn2": {"Vzz_1e21_V_per_m2": -0.78, "asymmetry": 0.56, "isotope": "67Zn", "quadrupole_coupling_size_MHz": 2.29, "highest_NQR_line_MHz": 0.652}, "Ga1": {"Vzz_1e21_V_per_m2": -5.03, "asymmetry": 0.0, "Vzz_axis": "along c", "isotope": "69Ga", "quadrupole_coupling_size_MHz": 20.8, "highest_NQR_line_MHz": 10.4}, "Ga2": {"Vzz_1e21_V_per_m2": -4.87, "asymmetry": 0.0, "Vzz_axis": "along c", "isotope": "69Ga", "quadrupole_coupling_size_MHz": 20.1, "highest_NQR_line_MHz": 10.1}, "Ga3": {"Vzz_1e21_V_per_m2": -0.98, "asymmetry": 0.99, "isotope": "69Ga", "quadrupole_coupling_size_MHz": 4.03, "highest_NQR_line_MHz": 2.32}}}, "ground_state": {"method": "r²SCAN", "program": "dft", "energy_above_hull_meV_per_atom": 45, "magnetic_order": "none"}, "notes_on_the_results": {"notes": ["In 10²¹ V/m², Vzz comes out as −0.02 (asymmetry 0.00) at Pd and +0.19 (asymmetry 0.00) at Zn1. That isn't given as a value, since it changes much with the k-points.", "At Ga1, a coarser mesh of k-points changes the gradient by 5%.", "By Löwdin's projections, Ga1's p orbital along the axis of Vzz holds 1.07 electrons, and the two across it 0.80 each on average; Ga2's p orbital along the axis of Vzz holds 1.06 electrons, and the two across it 0.80 each on average; Ga3's p orbital along the axis of Vzz holds 0.90 electrons, and the two across it 0.98 each on average. These counts move charge from anions to cations, so they compare only between sites with like neighbours, and to about 0.03 electron. In our tests such counts followed large changes of a gradient, but not always those of about 10%.", "At Ca and Zn2, a coarser mesh of k-points may change the gradient by up to a quarter, or by 0.04 × 10²¹ V/m² where it is small.", "Where the asymmetry is near 1, Vzz's sign and axis say little."]}, "run_times": {"this_property": ["r²SCAN single point with electric field gradients (10 atoms, 2,250 k-points): 28 s on 16 vCPUs (AMD EPYC).", "r²SCAN single point with electric field gradients (10 atoms, 968 k-points): 86 s on 4 vCPUs (AMD EPYC).", "r²SCAN single point (10 atoms, 486 k-points): 44 s on 4 vCPUs (AMD EPYC).", "Together these used 16 vCPU-minutes."]}}